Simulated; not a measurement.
{"formula": "Rb4La3PuO8", "space_group": "R-3m", "property": "relaxed structure and formation energy", "method": {"name": "r²SCAN+U (U = 1 eV on Pu)", "program": "dft", "known_error": "On 18 oxides and halides of Np and Pu in our tests, each left out of the fit of its elements' energies, it missed measured formation enthalpies by 0.04 eV per atom on average, but, partly against estimated enthalpies, it put some halides 0.05 to 0.27 too low."}, "notes": ["A learned potential took the relaxation's first steps, and DFT finished it. No distortion of lower symmetry was looked for, except any that an order of spins or orbitals brings, so the crystal may be unstable against one.", "The values with spin–orbit coupling rest on a further run, with no atom moved and the spins started along c. All the others leave it out.", "The hull is built from a list of measured and predicted phases of these elements, in the same method. Most of those were relaxed by a learned potential and then loosely by DFT, which in a few left the potential's cell as it was.", "The energies of the metals with a U, and of O₂, F₂ and Cl₂, each have a shift that is fitted to measured formation enthalpies.", "The density takes Pu's mass number as 244.", "A label such as Rb1 counts that element's sites, in the structure's order.", "The formation energy is relative to bcc Rb, double hcp La, Pu's fitted energy and O₂'s fitted energy.", "Our list of phases has no other structure of this formula, so none was compared.", "The moments on plutonium are the spins alone, without the orbital moment, which opposes the spin and is usually as large or larger. The real moments on plutonium, and their order, may be quite different, or they may vanish. With five 5f electrons plutonium's real moment is about 1 μB at most, and with six it is zero, so a larger spin here doesn't mean a larger real moment.", "Plutonium has no stable isotope, so this crystal is radioactive.", "The formation energy isn't corrected for spin–orbit coupling.", "In our tests on NpO₂ and PuO₂, the gap in r²SCAN+U was 0.9 to 1.4 eV too narrow (against the measured gaps in McCleskey et al., J. Appl. Phys. 113, 013515, 2013).", "With spin–orbit coupling a gap in r²SCAN+U is usually too narrow, so it needn't be nearer the real one than the gap without.", "r²SCAN+U can choose the wrong magnetic order, or give one to a crystal that really has none."], "caution": "Some of these results are doubtful; see the notes after them.", "structure": {"cell": {"a": 7.423, "c": 19.59}, "sites": [["Rb", "3a", 0, 0, 0], ["Rb", "9e", 0.5, 0, 0], ["La", "9d", 0.5, 0, 0.5], ["Pu", "3b", 0, 0, 0.5], ["O", "6c", 0, 0, 0.2275], ["O", "18h", 0.1639, 0.8361, 0.5606]], "relaxed_in": "r²SCAN+U (U = 1 eV on Pu)", "before_relaxation": {"source": "a calculated one from the Alexandria database", "space_group": "R-3m", "cell": {"a": 7.442, "c": 19.77}, "sites": [["Rb", "3a", 0, 0, 0], ["Rb", "9e", 0.5, 0, 0], ["La", "9d", 0.5, 0, 0.5], ["Pu", "3b", 0, 0, 0.5], ["O", "6c", 0, 0, 0.2268], ["O", "18h", 0.1623, 0.8377, 0.5598]]}}, "values": {"formation_energy_eV_per_atom": -2.861, "energy_above_hull_meV_per_atom": 0, "band_gap_eV": 1.47, "density_g_per_cm3": 6.03, "volume_Å3_per_atom": 19.47, "magnetic_order": "ferromagnetic", "kind_of_order_is_decided_in_this_method": false, "net_moment_μB_per_formula_unit": 5.0, "band_gap_with_spin_orbit_eV": 1.25, "dimensions_of_bonding": 3, "is_polar": false, "nearest_neighbours_Å": {"Pu–O": 2.42, "La–O": 2.45, "Rb–O": 2.97}, "neighbours": {"Rb1": "6 O at 3.01 Å [RbO₆ octahedron, angles 78 to 102°]", "Rb2": "6 O (4 at 2.97 and 2 at 2.98 Å) [RbO₆ octahedron, angles 76 to 104°]", "La": "6 O (2 at 2.45 and 4 at 2.47 Å) [LaO₆ octahedron, angles 80 to 100°]", "Pu": "6 O at 2.42 Å [PuO₆ octahedron, angles 82 to 98°]", "O1": "3 La at 2.45 Å and 3 Rb at 2.98 Å", "O2": "1 Pu at 2.42 Å, 2 La at 2.47 Å and 3 Rb (2 at 2.97 and 1 at 3.01 Å)"}, "shortest_distances_of_other_pairs_Å": {"Rb–Rb": 3.71, "La–La": 3.71, "La–Pu": 3.71, "Rb–La": 3.91, "Rb–Pu": 3.91}, "lowest_mixture_of_other_formulas": [{"formula": "RbLaO2", "space_group": "R-3m", "share_of_atoms": 0.75, "formation_energy_eV_per_atom": -2.901, "structure_is_from": "the Materials Project"}, {"formula": "RbPu2O4", "space_group": "Pnma", "share_of_atoms": 0.219, "formation_energy_eV_per_atom": -3.103, "structure_is_by_analogy": true}, {"formula": "Rb", "share_of_atoms": 0.031}], "energy_above_that_mixture_meV_per_atom": -6}, "notes_on_the_results": {"notes": ["Through its 6 O, La shares edges with 4 La and 2 Pu. Through its 6 O, Pu shares edges with 6 La. That count leaves out Rb.", "The magnetic order is undecided, since the lowest states are too close to rank with confidence. The spins lie 7.4 Å or more apart and hardly couple, so they would be paramagnetic at all but the lowest temperatures.", "Occupations of the f shells' natural orbitals, out of 1 for each spin, with U = 1 eV on Pu: Pu, majority 0.99 × 4, 0.98, 0.09, 0.06 and minority 0.06, 0.04 × 2, 0.02 × 3, 0.00. These 5f orbitals are found without spin–orbit coupling, which would mix them, so the real states are combinations of them.", "The electrons with a U may settle in several states, and this is the lowest that a search found in this cell. The orbitals with a U have less symmetry than the starting structure, and the atoms were free to follow.", "Whether the band gap is direct is left open, since the calculated cell is nearly 4 copies of a smaller one, whose bands it folds together."]}, "run_times": {"relaxation_and_ground_state": ["The learned potential PET-OMat, first guess at the structure, which DFT may not use (16 atoms): 12 s on 4 vCPUs (AMD EPYC).", "r²SCAN+U single point, 10 runs (16 atoms, spin-polarised): from 22 s (16 k-points, light settings) to 85 s (3×3×3 k-mesh) on 4 vCPUs (Intel Xeon), summing to 8.7 min.", "r²SCAN+U single point, 3 runs (32 atoms, 18 k-points, spin-polarised, light settings): 16 to 20 s each on 16 vCPUs (Intel Xeon), summing to 55 s.", "r²SCAN+U search for the lowest filling of the orbitals, 2 runs (16 atoms, 2×2×2 k-mesh, spin-polarised, light settings): 21 s to 2.4 min each on 4 vCPUs (Intel Xeon).", "r²SCAN+U relaxation, 5 runs (spin-polarised): from 46 s (16 atoms, 5×5×5 k-mesh, 2 steps) to 2.0 min (32 atoms, 64 k-points, 2 steps) on 16 vCPUs, summing to 6.8 min.", "r²SCAN+U single point with band energies, 2 runs (16 atoms, 128 k-points, spin-polarised): 52 s (bands at 5 k-points) and 58 s (bands at 84 k-points) on 16 vCPUs (Intel Xeon).", "r²SCAN+U single point with band energies (16 atoms, 24 k-points, bands at 10 k-points, spin-polarised): 69 s on 4 vCPUs (Intel Xeon).", "r²SCAN+U+SOC single point with band energies, 2 runs (16 atoms, 24 k-points): 74 s (bands at 10 k-points) and 4.1 min (with a search for the band edges over many further k-points) on 16 vCPUs (Intel Xeon).", "Together these used 4.8 vCPU-hours."]}}